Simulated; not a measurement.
{"formula": "BaIn", "space_group": "I4/mmm", "property": "orbital make-up of the electronic states", "method": {"name": "r²SCAN, with Löwdin's projections of the states", "program": "our DFT code", "known_error": "In our tests on 61 crystals, our DFT code and VASP agreed within 0.05 eV on a centre and 1 point on a share nine times in ten, but another choice of orbitals often changes a share by 10 to 60% of itself, and typically moves a centre by 0.1 eV, or by 0.3 for an early metal's d and 0.7 for a metal's p."}, "notes": ["Our DFT code projects the states on free atoms' orbitals, made orthogonal by Löwdin's method, and our own script averages over energy, so counts and shares are approximate.", "A shell's centre is the mean energy of the middle 80% of its filled states, over all its element's atoms, and its marks are the means around their 10% and 90% points. Its count includes its share of the bonds, so a formally empty shell has one too.", "Energies are from the Fermi level, and states are counted down to −17 eV. A shell may have gaps between its marks, so its centre is a mean and needn't be a level. Weight in a distant band can pull a mark far out, and the centre too.", "Densities of states are of both spins, and are converged to about 5%, except beside narrow peaks and in dips. Those at the Fermi level are averaged over about 0.1 eV, so beside a steep edge they take in its tail.", "The rest of the states lies in shells that aren't named, such as most elements' outer s, or in no orbital, as between the atoms. Most metals' empty p shells aren't projected on, so their neighbours' counts and shares take in part of that weight.", "The empty d shell of Ba is projected on for the shares, and not for the counts.", "The d shell of Ba is wide enough to take in part of the neighbours' states, so its weight at the Fermi level can be too high.", "These states are calculated without spin–orbit coupling, which would split Ba 5p and In 5p."], "structure": {"cell": {"a": 8.015, "c": 9.344}, "sites": [["Ba", "4d", 0, 0.5, 0.25], ["Ba", "4e", 0, 0, 0.1886], ["In", "8h", 0.3059, 0.3059, 0]], "relaxed_in": "r²SCAN", "starting_structure": "a calculated one from the Alexandria database"}, "values": {"filled_shells": {"Ba 5p": {"electrons_per_atom": 6.0, "centre_eV": -14.13, "lower_mark_eV": -14.7, "upper_mark_eV": -13.8}, "In 5s": {"electrons_per_atom": 1.5, "centre_eV": -4.99, "lower_mark_eV": -6.6, "upper_mark_eV": -2.9}, "In 5p": {"electrons_per_atom": 2.7, "centre_eV": -1.26, "lower_mark_eV": -5.8, "upper_mark_eV": -0.2}}, "states_at_the_fermi_level_per_eV_per_atom": 0.77, "mean_states_per_eV_per_atom_in_ranges_from_the_fermi_level": {"−1.5 to 0 eV": 0.85, "−0.3 to 0 eV": 0.74, "0 to 0.3 eV": 0.76, "0 to 1.5 eV": 0.61}, "shares_at_the_fermi_level_percent": {"In 5p": 59, "Ba 5d": 34, "In 5s": 2, "the rest": 5}, "states_at_the_fermi_level_per_eV_per_atom_of_its_element": {"Ba 5d": 0.53, "In 5s": 0.03, "In 5p": 0.91}}, "ground_state": {"method": "r²SCAN", "program": "our DFT code", "energy_above_hull_meV_per_atom": 7, "magnetic_order": "none"}, "notes_on_the_results": {"notes": ["Within 1.5 eV of the Fermi level the density of states, per eV and atom and averaged over about 0.1 eV, is highest (1.31) at −0.90 eV. It stays above half of that from −1.23 to +0.28 eV. Within 1.5 eV of the Fermi level it is lowest (0.27) at +0.45 eV.", "The remaining notes are on the crystal's structure and ground state.", "The crystal lies 7 meV per atom above another structure of this formula, one from the Materials Project in space group Cmcm."]}, "run_times": {"this_property": ["Our DFT code, r²SCAN single point with density of states, 2 runs (8 atoms, 6×6×6 k-mesh, 12×12×12 k-mesh for the density of states): 24 to 27 s each on 16 vCPUs (AMD EPYC).", "Of these, the runs added for the analysis of the shells (methods run: r²SCAN) used 6.4 vCPU-minutes.", "Of these, the runs added for the analysis of the Fermi level (methods run: r²SCAN) used 7.2 vCPU-minutes.", "A calculation may also rest on runs that weren't added for it."]}}